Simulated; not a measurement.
{"material": "amorphous Si₂₉Ga₈Te₆₃", "nominal_atomic_percent": {"Ga": 8.0, "Si": 29.0, "Te": 63.0}, "how_its_cells_were_made": "A learned potential (a NEP) cooled 6 melts of about 100 atoms (starting temperature 1200 K) at 0.7 K/ps, under 0.3 GPa, and another, PET-MAD, annealed them. VASP, in r²SCAN+rVV10 without spin, then relaxed each glass's atoms and volume at 0 K. The melts were cooled under a load, which was chosen to bring six trial glasses near their measured densities. So fast a quench leaves more disorder than a real glass has, and the composition may really crystallise or unmix.", "cell": "Number 4 of 6. One cell's values scatter about the glass's.", "atoms_in_the_cell": {"Ga": 8, "Si": 29, "Te": 63}, "structure": {"method": "A learned potential's quench, last relaxed in r²SCAN+rVV10 by our DFT code.", "cubic_cell_side_angstrom": 15.363, "positions_angstrom": {"Ga": [[9.56, 11.17, 12.23], [11.96, 1.75, 5.94], [0.14, 8.71, 5.42], [10.97, 2.59, 1.47], [12.42, 8.57, 3.37], [0.71, 14.31, 14.18], [9.16, 1.93, 8.56], [3.97, 2.19, 2.14]], "Si": [[4.04, 11.09, 6.01], [3.51, 3.03, 11.47], [1.97, 0.56, 9.23], [2.11, 2.72, 8.43], [5.96, 13.05, 3.6], [14.03, 12.59, 11.16], [9.42, 5.62, 8.95], [7.55, 11.71, 4.73], [8.3, 14.95, 6.18], [3.66, 8.1, 12.7], [14.28, 14.03, 7.54], [3.39, 8.86, 5.86], [2.0, 0.25, 5.5], [11.43, 7.33, 11.58], [14.41, 1.35, 0.36], [7.0, 7.7, 4.55], [4.8, 5.16, 3.17], [8.58, 7.17, 7.41], [13.5, 10.53, 12.16], [13.66, 8.1, 14.83], [8.5, 9.55, 4.57], [5.26, 7.45, 6.13], [11.53, 4.59, 8.85], [7.33, 2.43, 0.91], [4.72, 12.6, 15.15], [6.01, 10.98, 12.09], [1.71, 4.58, 11.57], [6.64, 9.61, 13.88], [0.18, 7.53, 13.55]], "Te": [[1.55, 8.88, 7.66], [11.44, 9.79, 10.83], [1.53, 2.68, 5.98], [9.31, 1.92, 5.79], [2.34, 12.91, 0.38], [5.92, 7.25, 13.37], [13.18, 10.57, 14.66], [3.16, 0.52, 11.46], [8.54, 5.85, 5.26], [12.46, 2.57, 14.71], [5.01, 3.72, 13.41], [11.32, 2.38, 9.98], [5.98, 7.21, 2.3], [4.32, 5.16, 5.66], [5.21, 10.23, 0.49], [9.1, 6.5, 11.28], [3.76, 11.86, 3.64], [14.06, 14.22, 0.49], [9.79, 4.9, 1.86], [13.5, 10.4, 5.09], [12.28, 14.38, 11.46], [14.04, 11.76, 8.7], [4.36, 3.57, 9.11], [12.71, 4.22, 6.61], [2.85, 4.5, 1.74], [13.05, 6.32, 9.92], [6.07, 15.18, 5.0], [8.09, 14.91, 8.68], [14.07, 7.31, 1.82], [14.82, 0.43, 9.21], [9.07, 0.74, 1.4], [2.29, 11.89, 7.68], [8.24, 4.4, 15.01], [1.0, 12.96, 11.95], [7.58, 3.95, 8.85], [7.78, 11.05, 10.36], [6.4, 13.87, 1.24], [6.25, 7.6, 8.42], [9.63, 13.1, 5.05], [0.27, 4.01, 9.56], [13.05, 7.59, 5.81], [2.83, 6.7, 10.78], [15.32, 14.14, 5.22], [6.33, 3.07, 3.23], [11.95, 14.81, 7.16], [2.22, 8.35, 14.76], [9.05, 9.76, 14.36], [0.05, 5.0, 13.42], [12.46, 1.31, 3.35], [15.25, 8.85, 11.39], [6.33, 11.5, 6.95], [9.69, 9.39, 6.83], [14.87, 2.44, 2.64], [1.06, 1.56, 14.23], [2.06, 8.33, 3.76], [2.86, 0.02, 3.12], [5.74, 13.32, 12.96], [11.73, 6.69, 13.99], [10.69, 13.21, 13.36], [3.41, 14.65, 7.51], [3.82, 10.16, 11.22], [5.22, 1.37, 15.12], [10.06, 9.3, 2.59]]}}, "density": {"method": "The volume that VASP's r²SCAN+rVV10 gave after the learned potential's quench.", "known_error": "It was about 4% under the measured density in 32 chalcogenide glasses and films.", "g_per_cm3": 4.31}, "thermal_conductivity": {"method": "Calculated by the harmonic theory of Allen and Feldman, in r²SCAN+rVV10 without spin, by our plane-wave PAW DFT code. That relaxed the cell's atoms again at its volume, to 0.003 eV/Å, and found its force constants by perturbation theory, at 420 eV and Γ. They were interpolated to 4×4×4 wavevectors, with the long-ranged forces of the Born charges. A mode's diffusivity sums its couplings to the others by the heat flux, and we gave that sum's delta function a Gaussian's standard deviation of 0.35 meV, which is four spacings of the lower half of the modes. The modes have Bose–Einstein statistics, and the structure is frozen at every temperature. Anharmonicity, the long free paths of sound waves, any electrons' heat and a film's interfaces are left out.", "known_error": "It usually reads low, and it failed its check on changes. For about 35 chalcogenide glasses and films at room temperature, it gave a median of about 0.75 of the measured value, and 0.6 to 1.15 for eight in ten. Most bulk selenides read about 0.7, as did Ge₂Sb₂Te₅, the best-measured film, while one laboratory's films and two Te-rich glasses mostly read high. It followed the changes among bulk Ge–Ga–Se glasses, but among like tellurides it did worse than assuming none. Other temperatures are unchecked, and many such glasses soften or crystallise below 600 K.", "at_300_k_w_per_m_k": 0.116, "along_x_y_and_z_at_300_k_w_per_m_k": [0.133, 0.123, 0.092], "by_temperature_w_per_m_k": {"100 K": 0.106, "150 K": 0.111, "200 K": 0.114, "250 K": 0.115, "300 K": 0.116, "400 K": 0.117, "500 K": 0.117, "600 K": 0.118}}, "dielectric_response": {"method": "Perturbation theory in r²SCAN+rVV10 by our DFT code, on one shifted k-point, with the ions' part from the harmonic modes at Γ. One soft mode can dominate that part in a cell.", "known_error": "These weren't checked against measurements, and defect levels in a quenched cell's gap can inflate them. In 99 chalcogenide cells the electronic constant was a median 6% above that of a method in VASP, and the static one 9%. In this cell, the program warned that the k-points may be too few for this response.", "electronic_dielectric_constant": 8.19, "static_dielectric_constant": 10.7, "mean_born_charges_e": {"Ga": 2.24, "Si": 1.58, "Te": -1.01}}, "run_times": ["r²SCAN+rVV10 relaxation, perturbation theory with a field and Allen–Feldman sums in our DFT code (100 atoms): 3,447 s on 16 vCPUs (AMD EPYC)."]}